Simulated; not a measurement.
{"formula": "BiSe2", "space_group": "C2/m", "property": "point defect", "of": {"defect": "Se vacancy", "site": ["Se", "4i", 0.3903, 0, 0.9299]}, "method": {"name": "r²SCAN+rVV10 supercell at one k-point, searched from several starting structures in PBEsol, corrected for its size, and set against HSE06's band edges", "program": "VASP 6.6.1, with our DFT code for the band edges and the permittivity, and pydefect 0.10.1 for the correction", "known_error": "Seven anion vacancies' levels were 0.6 eV from measured ones on average; formation energies were 0.5 eV off for Schottky and Frenkel pairs, nearly all in halides, and a like calculation of neutral oxygen vacancies was 0.8 eV off."}, "notes": ["The remaining notes are on the crystal's structure and ground state.", "The ground state's two gaps alone don't show whether spin–orbit coupling has inverted the bands.", "Without spin–orbit coupling, the gap in r²SCAN+rVV10 of a compound of Pb, Bi or Po can be far wider than the real one, as it is in PbTe and Bi₂Te₃.", "With spin–orbit coupling a gap in r²SCAN+rVV10 is usually too narrow, unless the bands are inverted, so it needn't be nearer the real one than the gap without."], "caution": "Some of these results are doubtful; see the notes after them.", "structure": {"cell": {"a": 11.213, "b": 4.103, "c": 8.035, "beta": 107.4}, "sites": [["Bi", "4i", 0.1013, 0, 0.3275], ["Se", "4i", 0.351, 0, 0.3911], ["Se", "4i", 0.3903, 0, 0.9299]], "relaxed_in": "r²SCAN+rVV10", "starting_structure": "a calculated one from the Alexandria database"}, "values": {"host_band_gap_eV": 1.03, "stable_charges": [0], "transition_levels": [], "formation_energy_with_fermi_level_at_valence_band_top_eV": {"0": 0.96}, "formation_energy_with_fermi_level_in_mid_gap_eV": 0.96, "growth_for_these_energies": {"favours_the_defect": "most", "chemical_potentials_from_elements_at_0_K_eV": {"Se": 0.0}, "in_equilibrium_with": ["the phases into which the crystal would decompose, in its place", "elemental Se"]}}, "ground_state": {"method": "r²SCAN+rVV10", "program": "our DFT code", "energy_above_hull_meV_per_atom": 37, "magnetic_order": "none"}, "notes_on_the_results": {"notes": ["Charges from +2 to −2 were calculated, in a supercell of 48 atoms whose images lie 11.5 Å apart. There, at one mean-value k-point, away from Γ, VASP relaxed eight defect structures with PBEsol, and then, with r²SCAN+rVV10, the best at each charge that the defect held. A relaxation stops, often at its first step in the second functional, once it is predicted to gain under 4 meV more in the first or 8 meV in the second, and that gain is counted. One that runs out of steps may have up to 50 meV left. The size correction (after Kumagai and Oba) uses a static permittivity of 13 to 93 by axis. Of two sites it is on the one that is lowest at a charge of 0, by 0.64 eV in PBEsol. Its other charges were started only there, and on another site its levels may differ.", "Aligned by the mean electrostatic potential, HSE06's valence-band top lies 0.18 eV below r²SCAN+rVV10's, and its conduction-band bottom 0.08 eV above r²SCAN+rVV10's, whose gap is 0.77 eV with the supercell's settings. These values leave out spin–orbit coupling, which narrows the ground state's gap by 0.50 eV. Unless it is said below, a deep level stays put while those edges move, so its depth changes by that edge's shift.", "The defect is neutral at every Fermi level, with no level in the gap.", "At a charge of 0, its nearest Se (at first 2.38 Å away) moves about 0.2 Å inwards.", "These energies put the crystal 37 meV per atom above its competing phases of other formulas, so it is taken as level with them, which narrows the chemical potentials' range or fixes them.", "The remaining notes are on the crystal's structure and ground state.", "The crystal's relaxation moved far from the starting structure.", "The crystal's relaxation began in space group P-1 with 6 atoms in the primitive cell, and ended within 0.03 Å of the higher symmetry of space group C2/m.", "Another structure of this formula, one from the Materials Project in space group C2/m too but with its atoms arranged differently, lies 22 meV per atom below the crystal."]}, "run_times": {"this_property": ["Our DFT code, r²SCAN single point, 2 runs (6 atoms): 9 s (64 k-points) and 16 s (216 k-points) on 4 vCPUs (AMD EPYC).", "Our DFT code, r²SCAN single point with band energies (6 atoms, 160 k-points, bands at 371 k-points): 13 s on 16 vCPUs (AMD EPYC).", "Our DFT code, r²SCAN single point with band energies, 4 runs (6 atoms, 160 k-points): from 15 s (bands at 45 k-points) to 19 s (bands at 15 k-points) on 4 vCPUs (AMD EPYC), summing to 71 s.", "Our DFT code, HSE06 single point with band energies (6 atoms, 105 k-points, bands at 8 k-points): 3.0 min on 16 vCPUs (AMD EPYC).", "Our DFT code, r²SCAN single point with band energies (6 atoms, 120 k-points, bands at 4 k-points): 11 s on 4 vCPUs (AMD EPYC).", "Our DFT code, r²SCAN DFPT Γ-point phonons, permittivity and Born charges with their ground state (6 atoms, 160 k-points, 972-point k-mesh for the density and further k-points of its own for the field's response): 88 s on 16 vCPUs (AMD EPYC).", "pydefect, finite-size charge corrections, 6 runs: 3 to 4 s each on 4 vCPUs (AMD EPYC), summing to 22 s.", "Its runs, timed or not, include those on the perfect crystal, and any on an element, but not those behind its hull of competing phases."]}}